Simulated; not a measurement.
{"formula": "Sr3AgSbO6", "space_group": "R-3c", "property": "electronic permittivity and Born charges", "method": {"name": "HSE06 perturbation theory, with the ions held, on the structure from r²SCAN", "program": "dft", "known_error": "In our tests of HSE06 on 19 crystals without moments, the electronic permittivity was typically 2% from the measured one, and at worst 35% too low."}, "notes": ["The indices and the reflectance, at normal incidence, hold well below the gap and above the vibrations, and the polarisability is by Clausius and Mossotti's relation. A single permittivity is a mean over directions, and the single index and the reflectance follow from the mean electronic permittivity. The principal indices are listed lowest first, and the birefringence is their spread.", "Tensors have x along a and y in the plane of a and b, and a Born tensor is that of the atom at its site's listed position, with a row for each direction of the field.", "The structure's stability wasn't tested in HSE06.", "The values leave out spin–orbit coupling.", "The remaining notes are on the crystal's structure and ground state.", "r²SCAN puts Cu's and Ag's filled d levels too high, so such a compound's gap is typically 0.8 to 1.5 eV too narrow, and can close."], "structure": {"cell": {"a": 9.722, "c": 11.971}, "sites": [["Ag", "6a", 0, 0, 0.25], ["Sr", "18e", 0.348, 0, 0.25], ["Sb", "6b", 0, 0, 0], ["O", "36f", 0.0246, 0.1811, 0.4048]], "relaxed_in": "r²SCAN", "starting_structure": "a guess, made by putting other elements into another crystal's structure, and relaxing or resizing it with learned potentials"}, "values": {"electronic_permittivity": 3.6, "refractive_index": 1.9, "principal_refractive_indices": [1.87, 1.87, 1.95], "birefringence": 0.08, "reflectance_below_the_gap": 0.096, "electronic_polarisability_Å3_per_formula_unit": 18.1, "electronic_permittivity_tensor": [[3.5, 0, 0], [0, 3.5, 0], [0, 0, 3.8]], "born_charges_e": [{"site": "Ag", "mean": 1.15, "tensor": [[0.71, 0, 0], [0, 0.71, 0], [0, 0, 2.01]]}, {"site": "Sr", "mean": 2.55, "tensor": [[2.52, 0, 0], [0, 2.71, 0.3], [0, 0.23, 2.41]]}, {"site": "Sb", "mean": 4.33, "tensor": [[4.06, -0.02, 0], [0.02, 4.06, 0], [0, 0, 4.87]]}, {"site": "O", "mean": -2.19, "tensor": [[-1.89, 0.24, -0.12], [0.22, -2.31, 0.23], [-0.14, 0.29, -2.35]]}]}, "ground_state": {"method": "r²SCAN", "program": "dft", "energy_above_hull_meV_per_atom": 0, "magnetic_order": "none"}, "run_times": {"this_property": ["HSE06 single point (22 atoms, 3×3×3 k-mesh): 12 s on 16 vCPUs (AMD EPYC).", "HSE06 DFPT permittivity and Born charges with their ground state (22 atoms, 3×3×3 k-mesh, further k-points of its own for the field's response): 2.2 min on 32 vCPUs (Intel Xeon).", "Together these used 75 vCPU-minutes."]}}